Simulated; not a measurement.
{"formula": "Cu3NiBr8", "space_group": "C2/m", "property": "band gap", "method": {"name": "HSE06, without phonons or spin–orbit coupling", "program": "dft", "known_error": "In our tests on 44 magnetic insulators of 3d metals, HSE06 missed the measured gap, mostly an edge of absorption, by 0.7 eV on average, and was usually too wide."}, "notes": ["Whether the gap is direct is judged in the zone of the magnetic cell, which is twice as large as the crystal's primitive cell and folds its bands.", "HSE06 can hold up moments and open a false gap in a compound that is really a metal, as many with one d electron or a mixed valence are.", "The remaining notes are on the crystal's structure and ground state.", "r²SCAN binds monovalent Cu in halides too weakly against divalent Cu and the metal, by 0.3 to 0.5 eV for each Cu atom in our tests against measurement. So it makes the real CuCl, CuBr and CuI unstable, and halides with less Cu too stable.", "r²SCAN+U+rVV10 can choose the wrong magnetic order, or give one to a crystal that really has none."], "caution": "The crystal's structure or ground state is in some doubt; see the notes after the results.", "structure": {"cell": {"a": 13.611, "b": 7.047, "c": 7.176, "beta": 122.03}, "sites": [["Cu", "2a", 0, 0, 0], ["Cu", "4e", 0.25, 0.25, 0], ["Ni", "2b", 0, 0.5, 0], ["Br", "4i", 0.2585, 0, 0.2397], ["Br", "4i", 0.2654, 0, 0.7764], ["Br", "8j", 0.0052, 0.2435, 0.2447]], "relaxed_in": "r²SCAN+U+rVV10 (U = 2.4 eV on Ni)", "starting_structure": "a calculated one from the Alexandria database"}, "values": {"band_gap_eV": 1.76, "gap_type": "direct", "least_direct_gap_eV": 1.76, "sizes_of_the_largest_moments_within_atomic_spheres_μB": {"Ni": 1.64, "Cu": 0.57, "Br": 0.19}}, "ground_state": {"method": "r²SCAN+U+rVV10", "program": "dft", "energy_above_hull_meV_per_atom": 16, "band_gap_eV": 0.5, "magnetic_order": "antiferromagnetic"}, "notes_on_the_results": {"notes": ["The remaining notes are on the crystal's structure and ground state.", "In its magnetic order, a distortion shifts atoms by up to 0.01 Å, which is averaged out in the structure that is given."]}, "run_times": {"this_property": ["HSE06 single point with band energies (24 atoms, 12 k-points, bands at 7 k-points, spin-polarised): 1.8 min on 16 vCPUs (AMD EPYC)."]}}